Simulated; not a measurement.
{"property": "adsorption energy", "adsorbate": "CoCp2", "adsorbate_name": "bis(cyclopentadienyl)cobalt", "adsorbate_formula": "C10H10Co", "surface": "bare Ir(111)", "series": ["Adsorption of compounds of Co on bare Ir(111), changing the ligands", "Adsorption of the compounds MCp2 on bare Ir(111), changing the central atom M", "Adsorption of CoCp2 on the close-packed faces of bare metals, changing the metal"], "definition": "The energy of the slab with one adsorbate, less those of the relaxed clean slab and the free adsorbate, so that a negative one means binding. It has no zero-point, thermal or spin–orbit term.", "method": "Plane-wave PAW DFT, with a dipole correction and Gaussian smearing of 0.2 eV, extrapolated to none. r²SCAN+rVV10 relaxed the slabs at a cutoff of 570 eV with a shifted 2×2 mesh, and their energies are single points with a shifted 3×3 mesh. rev-vdW-DF2 and vdW-DF2 each relaxed the lowest structure and its references again, with no search of its own (so a looser form may be lower in it) and with the slab scaled to its own lattice, at 510 eV (570 for vdW-DF2). The free adsorbate is in a box, at Γ with 0.01 eV of smearing, relaxed from a conformer that the learned potential OrbMol chose. The DFT code's cutoffs are the middle of a smooth edge, and its single points have its search for lower electronic states. Its runs with the adsorbate are spin-polarised, with a free moment.", "slab": "The slab was cut from the bulk crystal, with 4 atomic layers. The lowest 2 are held at the bulk's places. Its cell has 64 Ir, and one adsorbate on one side, which is 0.98 per nm².", "search": "The learned potential PET-MAD with D3 and another learned potential proposed poses from 240 starts and 48 further moves. DFT took a few steps in 14 trials, and went on to relax 3. The search was for the whole molecule, and didn't look for its reactions, whose products may lie much lower. A further search with PET-MAD, from 80 more starts, let the molecule's ligands slip on its metal, and DFT's trials include its best whole poses. Starts were put in contact, so a barrier may lie between the gas and a structure here.", "known_errors": "Against 16 measured energies of NH₃ and small organic molecules on Cu, Ag, Au and Pt, r²SCAN+rVV10 failed our check. It missed them by 0.22 eV on average (31% of their mean), always binding too strongly, and changes between like cases by 0.22 eV (42%). The other methods' errors in the energies were 11% in rev-vdW-DF2, 34% in vdW-DF2 and 55% in RPBE (4 cases). None of those adsorbates had Co. Against the RPA on its own structures, on Cu, Ru, Mo and TiN, r²SCAN+rVV10 bound molecules more strongly by 0.42 eV on average (44%, in 38 cases), and atoms and radicals by 0.45 eV (12%, in 17). rev-vdW-DF2 did so by 21% and 13%. In 70 random cases, two searches that were at least as thorough as this one differed by over 0.05 eV in five (by up to 1.2 eV, or about 50%), and in a sixth only one of them found a minimum with the molecule whole. So a lower structure is missed in a few per cent or more. In 25 cases, 1.3 to 2 times the area moved the energy by 0.02 eV on average (1%), and 0.19 at most. On ten metallic faces two more held layers moved CO's and O's energies by 0.06 eV on average (2%), and by 0.13 at most. ", "notes": ["A ligand has slipped or loosened, so that 6 of the molecule's 10 Co–C bonds are still near a normal length."], "doubts": ["Some of these results are doubtful; see the notes after them."], "adsorption_energy_eV": {"r²SCAN+rVV10": -2.84, "rev-vdW-DF2": -2.67}, "in_r²SCAN+rVV10": {"geometry": {"about": "A bond here is a distance within 0.4 Å of the sum of two covalent radii, or 0.3 Å with H.", "binding": "Its Co is bonded to 3 Ir of the surface; 5 of its C are each bonded to 1 Ir of the surface. Within the adsorbate 4 Co–C bonds opened.", "bonds_to_the_surface": {"adsorbate Co (which had bonds to 10 C) to surface Ir": {"ang": [2.39, 2.65, 2.89], "bond_index_ICOBI": [0.45, 0.3, 0.15]}, "adsorbate C (which had bonds to 2 C, 1 H and 1 Co) to surface Ir": {"ang": [2.11, 2.14, 2.19, 2.19, 2.48], "bond_index_ICOBI": [0.59, 0.57, 0.41, 0.46, 0.26]}}, "height_of_its_lowest_C_over_the_outermost_Ir_ang": 2.05, "its_most_changed_bonds_free_and_adsorbed_ang": {"Co–C": [[2.054, 4.303], [2.11, 4.219], [2.091, 3.027], [2.123, 3.042]], "C–C": [[1.414, 1.512], [1.424, 1.517], [1.442, 1.504], [1.436, 1.482]], "C–H": [[1.079, 1.099], [1.08, 1.092], [1.078, 1.088], [1.079, 1.086]]}, "largest_move_in_the_slab_but_for_H_ang": {"Ir": 0.21}, "shortest_distance_to_its_periodic_images_ang": 2.69}, "parts_of_the_energy_eV": {"straining_the_slab": 0.38, "straining_the_adsorbate": 5.12, "between_its_periodic_images_without_the_slab": -0.03, "joining_the_two_in_those_shapes": -8.31}, "rVV10's_term_within_the_whole_eV": -1.17, "bader_charges_e": {"net_on_the_adsorbate's_atoms": 0.09, "at_its_closest_bonds_before_and_after": {"adsorbate Co (which had bonds to 10 C)": [0.79, 0.66], "adsorbate C (which had bonds to 2 C, 1 H and 1 Co)": [-0.1, -0.1], "surface Ir": [-0.07, -0.12]}}, "dipole_of_the_free_adsorbate_debye": 0.04, "work_function_clean_and_covered_eV": [5.63, 4.01], "d_band_centre_of_the_clean_site_from_the_fermi_level_eV": {"Ir": -2.32}, "moments_muB": {"free_adsorbate": 1.0, "clean_slab": 0.0, "slab_with_the_adsorbate": 0.67, "of_which_on_the_adsorbate_by_hirshfeld": 0.76, "largest_on_an_atom_of_the_slab": {"Ir": 0.05}}, "other_relaxed_structures": [{"binding": "Its Co is bonded to 3 Ir of the surface; 3 of its C are each bonded to 1 Ir of the surface; 2 of its C are each bonded to 2 Ir of the surface; 1 of its H is bonded to 1 Ir of the surface. Within the adsorbate 3 Co–C bonds opened.", "closest_bonds": ["adsorbate Co (which had bonds to 10 C) to surface Ir, 2.48 Å", "adsorbate Co (which had bonds to 10 C) to surface Ir, 2.54 Å"], "moment_muB": 0.0, "energy_from_the_same_zero_eV": -2.29}, {"binding": "No atom of it is within bonding distance of the surface, and it has no ordinary hydrogen bond.", "moment_muB": 0.0, "energy_from_the_same_zero_eV": -1.75}], "structure": {"about": "In Å, from the slab's nearest atom, with z along the outward normal.", "cell_ang": [[10.844, 0.0, 0.0], [-5.422, 9.391, 0.0], [0.0, 0.0, 28.0]], "adsorbate": ["Co -0.32 2.67 2.06", "C -0.31 -0.37 2.05", "C -1.30 -1.52 2.03", "C -2.63 -0.86 2.13", "C -2.47 0.55 2.26", "C -1.03 0.85 2.57", "H 0.64 -0.59 2.53", "H -1.11 -2.37 2.68", "H -3.52 -1.40 2.43", "H -3.27 1.18 2.65", "H -0.92 0.88 3.66", "C 0.57 3.00 3.94", "C 1.17 3.89 3.03", "C 0.16 4.79 2.51", "C -1.08 4.38 3.11", "C -0.83 3.30 3.97", "H 1.07 2.22 4.48", "H 2.22 3.92 2.76", "H 0.36 5.80 2.16", "H -2.04 4.83 2.91", "H -1.58 2.79 4.56"], "nearest_atoms_of_the_slab": ["Ir 0.00 0.00 0.00", "Ir -1.38 -2.33 0.04", "Ir -2.81 0.06 0.15", "Ir -1.43 2.39 -0.03", "Ir -0.03 4.70 0.04", "Ir 1.32 2.36 0.01", "Ir 1.28 7.07 -0.07", "Ir 2.69 4.73 -0.06", "Ir -2.78 4.73 -0.05", "Ir -4.14 2.40 -0.06", "Ir -1.40 7.08 -0.05", "Ir 1.34 -2.35 -0.05", "Ir 2.69 0.02 -0.05", "Ir -5.49 0.03 -0.05", "Ir 4.01 2.38 -0.04", "Ir -0.05 -4.67 -0.05"]}}, "as_the_other_functionals_relaxed_it": {"rev-vdW-DF2": {"lattice_longer_by_percent": 0.6, "bond_from_its_Co_to_Ir_ang": 2.38}, "vdW-DF2": {"lattice_longer_by_percent": 4.0, "binding": "Its Co is bonded to 2 Ir of the surface; 4 of its C are each bonded to 1 Ir of the surface. Within the adsorbate 4 Co–C bonds opened.", "bond_from_its_Co_to_Ir_ang": 2.49}}, "orbital_levels_from_the_vacuum_eV": {"about": "An empty level within 1.2 eV of the vacuum is left out.", "r²SCAN+rVV10": {"free_adsorbate": {"highest_filled": -3.04, "lowest_empty": -2.17}}}, "notes_on_the_results": {"doubts": ["It counts as whole, but has 4 Co–C bonds stretched by over 18%, and so has gone part of the way to a reaction."]}, "runs_below": "They are those on the slab with its adsorbate, and any that ran out of memory. The references' had like inputs, and are left out with their warnings. The first steps were stopped after six on purpose, which the DFT code can call a failure.", "run_times": ["relaxations with a learned potential, and not DFT (85 atoms): 32 s on one shared H100.", "search for poses with the learned potential PET-MAD-S 1.6.0 and D3, 2 runs (85 atoms): 1,139 to 1,155 s each on 16 vCPUs (AMD EPYC).", "r²SCAN+rVV10 first steps from several poses in the DFT code, 4 runs (85 atoms): 1,604 to 5,616 s each on 8 vCPUs (AMD EPYC, Intel Xeon).", "r²SCAN+rVV10 relaxation, 4 runs (85 atoms): 551 to 3,189 s each on 8 vCPUs (AMD EPYC, Intel Xeon).", "r²SCAN+rVV10 single point (85 atoms): 1,033 s on 16 vCPUs (AMD EPYC).", "r²SCAN+rVV10 single point, 2 runs (85 atoms): 381 to 422 s each on 8 vCPUs (AMD EPYC).", "rev-vdW-DF2 relaxation (85 atoms): 533 s on 8 vCPUs (Intel Xeon).", "rev-vdW-DF2 single point (85 atoms): 147 s on 8 vCPUs (AMD EPYC).", "run in the DFT code that needed more memory: 261 s on 8 vCPUs (AMD EPYC).", "vdW-DF2 relaxation (85 atoms): 398 s on 16 vCPUs (AMD EPYC).", "vdW-DF2 single point (85 atoms): 447 s on 16 vCPUs (AMD EPYC)."]}